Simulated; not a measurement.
{"formula": "Zr3NbN", "space_group": "Pm-3m", "property": "plasma frequency and Fermi velocity", "method": {"name": "r²SCAN", "program": "The DFT code and BoltzTraP2 26.3.1", "known_error": "In our tests on 28 metals, its plasma frequencies missed the measured ones by 13% in the median and were mostly too high, most of all in the magnets Fe and FeSn, at 1.7 and 2.6 times the measured."}, "notes": ["BoltzTraP2 interpolated the bands from 110 irreducible k-points. The sums over the Fermi surface are at 300 K, without spin–orbit coupling. The plasma frequency is Drude's, unscreened. All electrons are taken to have one mean free path λ, which isn't calculated. Correlations that make electrons heavier are left out."], "structure": {"cell": {"a": 4.497}, "sites": [["Zr", "3c", 0, 0.5, 0.5], ["Nb", "1a", 0, 0, 0], ["N", "1b", 0.5, 0.5, 0.5]], "relaxed_in": "r²SCAN", "starting_structure": "a calculated one from the Alexandria database"}, "values": {"plasma_frequency_eV": 4.72, "rms_fermi_velocity_1e5_m_per_s": 5.2, "resistivity_times_mean_free_path_1e-16_ohm_m2": 11.6}, "ground_state": {"method": "r²SCAN", "program": "dft", "energy_above_hull_meV_per_atom": 78, "magnetic_order": "none"}, "notes_on_the_results": {"notes": ["On their own k-mesh, these sums have 0.57 states per eV and atom at the Fermi level."]}, "run_times": {"this_property": ["r²SCAN single point with band energies, 3 runs (5 atoms, 500 k-points): from 10 s (bands at 44 k-points) to 15 s (bands at 320 k-points) on 4 vCPUs, summing to 38 s.", "BoltzTraP2, band interpolation and Boltzmann transport, 2 runs (5 atoms, 5 bands): 7 s (110 irreducible k-points) and 8 s (44 irreducible k-points) on 4 vCPUs (AMD EPYC).", "Together these used 3.5 vCPU-minutes."]}}